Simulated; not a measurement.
{"formula": "Ti6FeZn2", "space_group": "P-62m", "property": "plasma frequency and Fermi velocity", "method": {"name": "r²SCAN", "program": "The DFT code and BoltzTraP2 26.3.1", "known_error": "In our tests on 28 metals, its plasma frequencies missed the measured ones by 13% in the median and were mostly too high, most of all in the magnets Fe and FeSn, at 1.7 and 2.6 times the measured."}, "notes": ["BoltzTraP2 interpolated the bands from 330 irreducible k-points. The sums over the Fermi surface are at 300 K, without spin–orbit coupling, averaged over magnetic domains. The plasma frequency is Drude's, unscreened. All electrons are taken to have one mean free path λ, which isn't calculated. Correlations that make electrons heavier are left out.", "These are the figures of the magnetic order that is given, and can change much with that order.", "The remaining notes are on the crystal's structure and ground state.", "r²SCAN puts the magnetic metals Cr, Fe and Co too low in energy beside many of their compounds, so one that has been made can seem unstable, most of all where that element is among its competing phases.", "r²SCAN can give a metal moments that are too large, or that the real one lacks, and can choose the wrong order."], "structure": {"cell": {"a": 7.357, "c": 3.04}, "sites": [["Ti", "3f", 0.3898, 0, 0], ["Ti", "3g", 0.747, 0, 0.5], ["Fe", "1a", 0, 0, 0], ["Zn", "2d", "1/3", "2/3", 0.5]], "relaxed_in": "r²SCAN", "starting_structure": "a calculated one from the Alexandria database"}, "values": {"plasma_frequency_eV": 2.33, "rms_fermi_velocity_1e5_m_per_s": 1.63, "resistivity_times_mean_free_path_1e-16_ohm_m2": 17.8, "lowest_plasma_frequency_eV": 1.33, "highest_plasma_frequency_eV": 3.57, "resistivity_times_mean_free_path_along_best_axis_1e-16_ohm_m2": 8.9, "resistivity_times_mean_free_path_along_worst_axis_1e-16_ohm_m2": 35.6}, "ground_state": {"method": "r²SCAN", "program": "dft", "energy_above_hull_meV_per_atom": 83, "magnetic_order": "antiferromagnetic"}, "notes_on_the_results": {"notes": ["The plasma frequency is 1.33 eV in the ab plane and 3.57 along c, with a root mean square of 2.33. On their own k-mesh, these sums have 1.23 states per eV and atom at the Fermi level.", "The resistivity times λ is 35.6 × 10⁻¹⁶ Ω m² in the ab plane and 8.90 along c, with a harmonic mean of 17.8."]}, "run_times": {"this_property": ["r²SCAN single point with band energies, 5 runs (18 atoms, 312 k-points, spin-polarised): from 52 s (bands at 60 k-points) to 2.8 min (bands at 320 k-points) on 16 vCPUs (AMD EPYC), summing to 9.0 min.", "BoltzTraP2, band interpolation and Boltzmann transport, 3 runs (18 atoms, 36 bands): from 6 s (60 irreducible k-points) to 7 s (140 irreducible k-points) on 4 vCPUs (Intel Xeon), summing to 19 s.", "Together these used 2.4 vCPU-hours."]}}